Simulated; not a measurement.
{"material": "amorphous SiO₂/largely crystalline HfO₂ with an oxide layer of 75% Li and 25% Al", "family": "dipole layers between amorphous silica and largely crystalline hafnia", "design": {"dopant": "Al", "codopant": "Li", "share": 75}, "added_cations_1e14_per_cm2": {"Al": 1.81, "Li": 5.44}, "method": "Learned potentials made this structure. NEP89 quenched the two films, and PET-MAD relaxed them, and then, with every mass set to 25 u, melted the middle of the stack at 5000 K, held it at 3200 K for 4.5 ps, cooled it to 1400 K in 9 ps and then to 100 K, and relaxed it. r²SCAN at 500 eV (PAW, Γ point, dipole correction) then relaxed it for up to 12 steps, towards 0.12 eV/Å. Atoms tagged 0 stayed where the potentials put them, and those tagged 2 moved as one body. The undoped stacks' and crystalline oxides' values were calculated beforehand in the DFT code, with the same PAW files. A threshold shift is the vacuum step of a blank, which is the same stack with a layer of HfO₂, less this stack's.", "check_against_measurements": "This method missed its check: for six elements, differences between mean shifts were 0.32 V off, where 0.25 was allowed and predicting no change gives 0.44. That supports a large change's direction, and not its size. The other quantities are unchecked. Measured with Al alone, in other stacks: +40 mV for each 10¹⁴/cm² (Suarez-Segovia et al., IEEE Electron Device Letters), and +0.12 V for 0.56 nm of its oxide (Zheng et al., IEEE Transactions on Electron Devices, 2022). No measured shift was compared for Li.", "limits": "There is no silicon channel, gate metal or fixed charge, and the layer was put at the interface by hand. The potentials have no explicit long-range electrostatics. PET-MAD's energies favour large dipoles more than r²SCAN's do, so it probably exaggerates differences between layers. The slab's free faces can set its gap. The melt's height is fixed by an assumed volume for each oxide, which the added thickness mostly repeats.", "note": "This is one small glass. Its step scatters from glass to glass by 0.6 to 1.2 V, depending on the layer, so only the mean of many is a prediction. A state's shares are as the DFT code divides it among the atoms, and another division would give other shares.", "zero_of_the_shifts": "The blank only adds HfO₂ to HfO₂, which should shift nothing, yet its vacuum step lies 0.26 ± 0.05 V from that of the stack with no layer, for an unknown cause. So the zero of these shifts is unsure by about that much, and those from the blank were mostly more negative than the measured ones.", "threshold_shift_of_all_cells_V": {"mean": -0.633, "standard_error": 0.081, "cells": 126, "mean_from_the_stack_with_no_layer": -0.372}, "r2SCAN": {"vacuum_step_hafnia_less_silica_eV": -0.867, "slab_gap_eV": 4.082, "highest_filled_state_shares": {"O": 0.93, "Si": 0.04, "Hf": 0.01, "Li": 0.02, "Al": 0.0}, "lowest_empty_state_shares": {"O": 0.41, "Si": 0.0, "Hf": 0.59, "Li": 0.0, "Al": 0.0}, "threshold_shift_V": -1.132, "largest_force_left_eV_per_angstrom": 0.111, "dopants": {"Al": {"effective_coordination_number": 3.99, "oxygen_bond_angstrom": 1.75, "share_of_its_oxygens_on_Si": 0.88, "share_of_its_oxygens_on_Hf": 0.12}, "Li": {"effective_coordination_number": 3.07, "oxygen_bond_angstrom": 1.933, "share_of_its_oxygens_on_Si": 0.94, "share_of_its_oxygens_on_Hf": 0.18}}, "Si_O_Si_bridges": 41, "oxygens_on_one_Si": 14, "O_O_bonds": 0}, "HSE06_on_that_structure": {"vacuum_step_hafnia_less_silica_eV": -0.977, "slab_gap_eV": 5.129}, "structure_from_the_learned_potentials": {"cell_angstrom": [10.5, 10.5, 27.0], "elements": "O O O O Si O O Si O O O Si O O Si O O Si O O O O O O O O O O Si O Si O Si O O Si O Si O O O O Si O Si O O Si O O Si Si Si O O Si O O O O O Si Si O Si Si O Si Si Si O O O O O O O O O O O Hf Hf O Hf Hf O O O O O O O O O O O O O Hf O Hf O Hf O O O Hf O O O O Hf O O O O O Hf O Hf O Hf Hf Hf Hf Hf Hf Hf Hf O O O Hf Hf O O Hf O O O Hf O Hf O Li Al Li O Al Li Li O O Li O Li O", "tags": "10111101010011110011001101001001100010001001010101010111000000010100100111211111222121211122212122222212121112221111221211211111212212222222111211111111111111", "positions_angstrom": [[1.301, 1.952, 9.721], [8.316, 8.392, 5.184], [4.489, 5.527, 12.222], [2.094, 1.76, 12.397], [1.537, 2.675, 11.192], [10.477, 8.145, 11.059], [6.318, 6.711, 5.005], [3.141, 1.616, 13.666], [1.421, 1.264, 5.259], [6.132, 1.224, 10.027], [6.534, 1.057, 5.684], [5.37, 5.598, 5.697], [3.854, 10.308, 10.189], [4.12, 5.233, 9.497], [7.285, 8.82, 10.82], [0.145, 3.185, 11.85], [9.181, 1.003, 5.325], [1.27, 0.757, 8.556], [5.976, 9.014, 9.824], [8.153, 4.276, 12.356], [0.269, 9.429, 5.46], [5.67, 9.144, 5.492], [7.859, 7.377, 11.337], [3.494, 7.579, 8.553], [2.613, 5.385, 7.3], [2.598, 6.636, 11.444], [7.86, 4.992, 7.861], [8.038, 2.604, 7.042], [3.419, 5.282, 10.97], [3.978, 0.631, 5.46], [2.709, 4.539, 5.916], [9.265, 6.427, 9.408], [3.703, 6.977, 12.71], [3.137, 3.019, 6.213], [5.168, 0.045, 7.757], [8.206, 8.943, 8.084], [1.075, 9.926, 9.504], [0.126, 0.5, 5.842], [1.202, 4.577, 5.323], [2.591, 0.856, 7.629], [4.289, 0.692, 12.955], [9.595, 8.329, 7.505], [6.825, 8.054, 5.766], [2.553, 3.922, 11.023], [2.78, 1.459, 6.128], [5.891, 3.044, 13.114], [8.992, 4.563, 5.522], [9.398, 6.988, 10.909], [10.44, 6.802, 5.531], [10.058, 5.752, 11.714], [10.389, 5.257, 6.004], [0.623, 9.61, 11.09], [3.793, 6.082, 8.14], [7.294, 9.807, 12.047], [9.183, 3.866, 9.913], [7.452, 3.063, 13.213], [3.939, 5.173, 5.028], [8.042, 10.459, 7.518], [7.034, 8.044, 7.395], [0.086, 0.824, 7.455], [4.993, 6.322, 7.097], [9.786, 8.22, 5.89], [7.77, 4.099, 6.511], [8.412, 9.143, 9.648], [9.235, 4.966, 8.73], [5.279, 0.042, 9.445], [6.305, 4.276, 5.853], [5.329, 0.082, 6.134], [9.508, 4.255, 11.525], [7.97, 1.132, 6.406], [10.423, 5.112, 7.639], [1.957, 9.553, 11.995], [4.674, 8.775, 16.265], [1.818, 3.176, 17.551], [5.718, 6.992, 21.941], [9.909, 6.967, 18.38], [7.429, 5.387, 16.358], [9.602, 1.734, 16.467], [4.602, 10.409, 18.337], [8.994, 10.445, 14.398], [8.48, 1.741, 20.179], [1.76, 8.738, 21.567], [4.346, 10.489, 20.468], [2.426, 0.634, 14.777], [9.594, 3.491, 20.468], [5.976, 5.27, 17.816], [5.758, 5.236, 19.985], [8.067, 3.102, 14.704], [9.831, 10.385, 18.304], [9.963, 8.586, 16.37], [8.159, 6.987, 21.993], [2.908, 10.489, 21.992], [3.231, 5.239, 20.18], [7.039, 0.262, 17.43], [0.467, 6.991, 21.939], [4.727, 5.196, 16.22], [5.718, 3.488, 21.943], [0.51, 8.737, 19.982], [2.908, 3.488, 21.995], [1.759, 5.238, 21.567], [8.159, 10.488, 21.991], [7.012, 8.738, 21.568], [2.196, 5.242, 16.254], [1.76, 1.737, 21.567], [1.908, 6.949, 18.014], [0.508, 5.239, 19.981], [3.372, 3.064, 14.377], [0.825, 8.694, 17.834], [4.63, 6.98, 18.165], [3.231, 1.74, 20.179], [8.482, 8.738, 20.178], [8.479, 5.24, 20.177], [8.597, 6.977, 16.843], [7.451, 8.581, 16.308], [3.36, 6.873, 14.27], [10.122, 0.112, 11.833], [8.159, 3.49, 21.995], [5.758, 1.731, 19.985], [3.338, 6.975, 16.341], [0.507, 1.73, 19.983], [3.452, 3.619, 16.369], [7.143, 7.011, 18.26], [7.011, 1.737, 21.569], [5.989, 8.741, 17.78], [3.349, 10.331, 16.448], [0.831, 5.193, 17.797], [0.468, 1.704, 17.921], [8.636, 3.658, 16.475], [4.345, 3.49, 20.471], [5.754, 1.724, 17.907], [2.908, 6.988, 21.993], [5.759, 8.737, 19.985], [1.832, 0.156, 17.755], [9.596, 10.49, 20.466], [7.011, 5.239, 21.569], [3.231, 8.739, 20.178], [0.468, 3.491, 21.937], [4.346, 6.991, 20.468], [5.718, 10.49, 21.941], [0.467, 10.489, 21.939], [7.053, 3.288, 17.695], [8.744, 10.252, 16.32], [9.927, 5.297, 16.365], [9.596, 6.99, 20.466], [9.872, 3.539, 18.345], [5.828, 1.454, 12.046], [8.609, 0.23, 12.74], [4.716, 4.26, 13.589], [4.56, 3.571, 18.296], [3.694, 9.876, 11.922], [7.714, 2.054, 10.347], [0.903, 10.473, 13.63], [4.383, 1.692, 16.439], [7.982, 1.792, 12.328], [2.708, 8.67, 9.66], [2.158, 8.668, 16.243], [5.237, 8.121, 8.275], [4.428, 8.351, 12.322]]}, "structure_after_r2SCAN": {"cell_angstrom": [10.5, 10.5, 27.0], "elements": "O O O O Si O O Si O O O Si O O Si O O Si O O O O O O O O O O Si O Si O Si O O Si O Si O O O O Si O Si O O Si O O Si Si Si O O Si O O O O O Si Si O Si Si O Si Si Si O O O O O O O O O O O Hf Hf O Hf Hf O O O O O O O O O O O O O Hf O Hf O Hf O O O Hf O O O O Hf O O O O O Hf O Hf O Hf Hf Hf Hf Hf Hf Hf Hf O O O Hf Hf O O Hf O O O Hf O Hf O Li Al Li O Al Li Li O O Li O Li O", "tags": "10111101010011110011001101001001100010001001010101010111000000010100100111211111222121211122212122222212121112221111221211211111212212222222111211111111111111", "positions_angstrom": [[1.248, 1.94, 9.681], [8.316, 8.392, 5.184], [4.702, 5.378, 12.024], [2.068, 1.54, 12.277], [1.596, 2.582, 11.151], [10.449, 8.109, 10.989], [6.318, 6.711, 5.005], [3.141, 1.381, 13.508], [1.421, 1.264, 5.259], [6.126, 1.203, 9.988], [6.534, 1.057, 5.684], [5.37, 5.598, 5.697], [3.84, 10.272, 10.112], [4.196, 5.112, 9.376], [7.259, 8.803, 10.812], [0.3, 3.26, 11.831], [9.181, 1.003, 5.325], [1.27, 0.757, 8.556], [5.96, 8.996, 9.815], [8.297, 4.21, 12.515], [0.269, 9.429, 5.46], [5.67, 9.144, 5.492], [7.828, 7.363, 11.34], [3.532, 7.556, 8.609], [2.613, 5.385, 7.3], [2.656, 6.332, 11.372], [7.86, 4.992, 7.861], [8.038, 2.604, 7.042], [3.563, 5.055, 10.866], [3.978, 0.631, 5.46], [2.709, 4.539, 5.916], [9.217, 6.426, 9.394], [3.821, 6.758, 12.52], [3.137, 3.019, 6.213], [5.168, 0.045, 7.757], [8.206, 8.943, 8.084], [1.117, 9.873, 9.412], [0.126, 0.5, 5.842], [1.202, 4.577, 5.323], [2.591, 0.856, 7.629], [4.31, 0.469, 12.837], [9.595, 8.329, 7.505], [6.825, 8.054, 5.766], [2.788, 3.651, 10.949], [2.78, 1.459, 6.128], [5.96, 2.899, 12.89], [8.992, 4.563, 5.522], [9.36, 6.967, 10.898], [10.44, 6.802, 5.531], [10.034, 5.76, 11.716], [10.389, 5.257, 6.004], [0.673, 9.526, 10.989], [3.793, 6.082, 8.14], [7.289, 9.817, 12.018], [9.191, 3.877, 9.936], [7.512, 2.88, 13.065], [3.939, 5.173, 5.028], [8.042, 10.459, 7.518], [7.034, 8.044, 7.395], [0.086, 0.824, 7.455], [4.993, 6.322, 7.097], [9.786, 8.22, 5.89], [7.77, 4.099, 6.511], [8.388, 9.13, 9.648], [9.235, 4.966, 8.73], [5.28, 0.02, 9.414], [6.305, 4.276, 5.853], [5.329, 0.082, 6.134], [9.568, 4.234, 11.55], [7.97, 1.132, 6.406], [10.423, 5.112, 7.639], [1.993, 9.36, 11.881], [4.848, 8.44, 15.942], [1.989, 2.839, 17.274], [5.888, 6.621, 21.583], [10.06, 6.596, 18.004], [7.606, 5.004, 16.002], [9.812, 1.386, 16.138], [4.778, 10.065, 17.983], [9.261, 10.209, 14.101], [8.651, 1.37, 19.821], [1.931, 8.366, 21.21], [4.517, 10.118, 20.11], [2.424, 0.426, 14.638], [9.765, 3.12, 20.11], [6.166, 4.909, 17.464], [5.929, 4.864, 19.627], [8.028, 2.554, 14.554], [9.995, 10.019, 17.939], [10.14, 8.24, 16.001], [8.33, 6.616, 21.636], [3.078, 10.117, 21.634], [3.402, 4.868, 19.822], [7.22, -0.097, 17.107], [0.638, 6.619, 21.582], [4.91, 4.835, 15.876], [5.888, 3.117, 21.585], [0.68, 8.366, 19.624], [3.079, 3.117, 21.637], [1.93, 4.867, 21.209], [8.33, 10.117, 21.634], [7.183, 8.366, 21.211], [2.377, 4.904, 15.98], [1.931, 1.365, 21.21], [2.06, 6.611, 17.712], [0.679, 4.868, 19.623], [3.446, 2.837, 14.134], [0.981, 8.346, 17.49], [4.808, 6.617, 17.84], [3.402, 1.369, 19.821], [8.653, 8.367, 19.82], [8.65, 4.868, 19.82], [8.768, 6.615, 16.446], [7.63, 8.244, 15.946], [3.509, 6.582, 14.064], [10.2, 0.113, 11.61], [8.329, 3.119, 21.637], [5.929, 1.359, 19.628], [3.5, 6.641, 16.096], [0.678, 1.358, 19.626], [3.614, 3.283, 16.11], [7.32, 6.653, 17.868], [7.181, 1.366, 21.212], [6.178, 8.395, 17.42], [3.519, 10.0, 16.168], [0.978, 4.846, 17.46], [0.671, 1.348, 17.578], [8.806, 3.282, 16.194], [4.516, 3.119, 20.114], [5.942, 1.374, 17.558], [3.079, 6.617, 21.635], [5.93, 8.365, 19.627], [2.017, -0.206, 17.486], [9.767, 10.118, 20.108], [7.182, 4.867, 21.212], [3.402, 8.367, 19.82], [0.638, 3.119, 21.579], [4.517, 6.619, 20.111], [5.889, 10.118, 21.583], [0.638, 10.118, 21.582], [7.237, 2.948, 17.428], [8.921, 9.904, 16.011], [10.099, 4.908, 16.003], [9.767, 6.618, 20.108], [10.037, 3.174, 18.003], [5.833, 1.294, 11.934], [8.716, 0.199, 12.535], [4.846, 4.152, 13.495], [4.742, 3.202, 17.955], [3.712, 9.675, 11.795], [7.711, 2.054, 10.175], [0.766, 10.315, 13.625], [4.577, 1.346, 16.084], [8.14, 1.764, 12.046], [2.73, 8.855, 9.393], [2.338, 8.342, 15.944], [5.302, 8.021, 8.319], [4.484, 8.163, 12.136]]}, "run_times": ["melt and quench of 2 cells with the learned potential PET-MAD, 64 runs (158 atoms): 1,994 to 8,509 s each on 4 vCPUs (AMD EPYC, Intel Xeon).", "r²SCAN relaxation, 126 runs (158 atoms): 89 to 1,089 s each on 16 vCPUs (AMD EPYC, Intel Xeon).", "HSE06 single point, 4 runs (158 atoms): 384 to 628 s each on 16 vCPUs (AMD EPYC, Intel Xeon)."]}